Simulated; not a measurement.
{"formula": "MgPdPtGa", "space_group": "F-43m", "property": "relaxed structure and formation energy", "method": {"name": "r²SCAN", "program": "our DFT code", "known_error": "On alloys and other crystals with few anions or none in our tests, it missed measured formation enthalpies by 0.05 eV per atom and volumes by 1.5% on average. Its competing phases and elements may have used any of our builds. Put on one zero, their energies agreed within 0.13 meV per atom in nine of ten, but about one magnetic run in fifty ended in another state."}, "notes": ["A learned potential took the relaxation's first steps, and DFT finished it. No distortion of lower symmetry was looked for, except any that an order of spins or orbitals brings, so the crystal may be unstable against one.", "The values with spin–orbit coupling rest on a further run, with no atom moved. All the others leave it out. In our tests on six compounds, our DFT code and VASP differed by 0.01 eV per atom on average in the coupling's effect on the formation energy.", "The hull is built from a list of measured and predicted phases of these elements, in the same method. Most of those were relaxed by a learned potential and then loosely by DFT, which in a few left the potential's cell as it was.", "In our tests the cohesive energies of 22 transition metals missed by 0.4 eV per atom on average, and a compound carries its elements' errors in proportion.", "The states at the Fermi level are averaged over about 0.1 eV.", "Our list of phases has no other structure of this formula, so none was compared."], "values": {"formation_energy_eV_per_atom": -0.759, "energy_above_hull_meV_per_atom": 25, "cohesive_energy_eV_per_atom": 4.34, "band_gap_eV": 0.0, "states_at_fermi_level_per_eV_per_atom": 0.38, "unenhanced_sommerfeld_coefficient_mJ_per_K2_per_mol_of_atoms": 0.89, "density_g_per_cm3": 11.0, "volume_Å3_per_atom": 14.92, "magnetic_order": "none", "formation_energy_with_spin_orbit_eV_per_atom": -0.738, "band_gap_with_spin_orbit_eV": 0.0, "states_at_fermi_level_with_spin_orbit_per_eV_per_atom": 0.39, "dimensions_of_bonding": 3, "is_polar": false, "nearest_neighbours_Å": {"Mg–Pd": 2.69, "Mg–Pt": 2.69, "Pd–Ga": 2.69}, "neighbours": {"Mg": "4 Pd at 2.69 Å, 4 Pt at 2.69 Å and 6 Ga at 3.10 Å", "Pd": "4 Mg at 2.69 Å, 4 Ga at 2.69 Å and 6 Pt at 3.10 Å", "Pt": "4 Mg at 2.69 Å, 4 Ga at 2.69 Å and 6 Pd at 3.10 Å", "Ga": "4 Pd at 2.69 Å, 4 Pt at 2.69 Å and 6 Mg at 3.10 Å"}, "lowest_mixture_of_other_formulas": [{"formula": "PdGa", "space_group": "P2_13", "share_of_atoms": 0.5, "formation_energy_eV_per_atom": -0.656, "structure_is_from": "the Materials Project"}, {"formula": "MgPt", "space_group": "P4/mmm", "share_of_atoms": 0.5, "formation_energy_eV_per_atom": -0.912, "structure_is_by_analogy": true}], "energy_above_that_mixture_meV_per_atom": 25}, "structure": {"cell": {"a": 6.204}, "sites": [["Mg", "4a", 0, 0, 0], ["Pd", "4c", 0.25, 0.25, 0.25], ["Pt", "4d", 0.75, 0.75, 0.75], ["Ga", "4b", 0.5, 0.5, 0.5]], "relaxed_in": "r²SCAN", "before_relaxation": {"source": "a calculated one from the Alexandria database", "space_group": "F-43m", "cell": {"a": 6.26}, "sites": [["Mg", "4a", 0, 0, 0], ["Pd", "4c", 0.25, 0.25, 0.25], ["Pt", "4d", 0.75, 0.75, 0.75], ["Ga", "4b", 0.5, 0.5, 0.5]]}}, "notes_on_the_results": {"notes": ["The formation energy is relative to hcp Mg, fcc Pd (ferromagnetic in r²SCAN, unlike the real metal; the moments lower that metal by about 10 meV per Pd atom), fcc Pt and α-Ga.", "No lower state came from starting with parallel or opposed spins."]}, "run_times": {"relaxation_and_ground_state": ["The learned potential PET-MAD, first guess at the structure, which DFT may not use (4 atoms): 10 s on 4 vCPUs (AMD EPYC).", "Our DFT code, r²SCAN single point, 7 runs: from 5 s (4 atoms, 8×8×8 k-mesh, light settings) to 11 s (8 atoms, 256 k-points, spin-polarised, light settings) on 4 vCPUs (AMD EPYC), summing to 49 s.", "Our DFT code, r²SCAN relaxation, 2 runs (4 atoms): 10 s (9×9×9 k-mesh, 5 steps) and 15 s (15×15×15 k-mesh, 4 steps) on 4 vCPUs (AMD EPYC).", "Our DFT code, r²SCAN single point with band energies (4 atoms, 9×9×9 k-mesh, bands at 132 k-points): 7 s on 4 vCPUs (AMD EPYC).", "Our DFT code, r²SCAN single point with density of states (4 atoms, 13×13×13 k-mesh): 13 s on 4 vCPUs (AMD EPYC).", "Our DFT code, r²SCAN+SOC single point with density of states (4 atoms, 13×13×13 k-mesh): 11 s on 16 vCPUs (AMD EPYC).", "Together these used 9.9 vCPU-minutes."]}}